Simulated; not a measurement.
{"formula": "TaRhPd", "space_group": "Cmcm", "property": "optical response and colour of a metal", "method": {"name": "r²SCAN", "program": "dft", "known_error": "In our tests on 21 metals, its reflectance near 633 nm missed the measured one by 4 percentage points in the median, but by 19 to 28 in copper, TiN and AuAl₂, and in an earlier test by 38 in VN."}, "notes": ["The spectrum is that of independent particles, without local fields or spin–orbit coupling. The free electrons' damping isn't calculated, but taken as 0.1 eV. The transitions between bands are smeared by 0.1 eV, and their lifetimes, which would smooth peaks and dips, are left out.", "A reflectance is a flat surface's at normal incidence, and the colour is that of its mirror reflection in daylight. They and ε are means over polarisations. The film is free-standing and has that mean ε, and the sunlight is AM1.5G. The sphere is far smaller than the wavelength, and a value for a range is a mean over photon energy.", "The lowest plasmon is taken as the first energy at which ε₁ rises through zero with an ε₂ under 2, or under 5 if that zero is sharp. The strongest peak of energy loss can lie far higher. Over 8 eV ε₁ often grazes zero, so the plasmon can be many eV wide, and another zero could have counted. Its energy hasn't been tested against measurement."], "structure": {"cell": {"a": 3.203, "b": 13.462, "c": 4.282}, "sites": [["Ta", "4c", 0, 0.0987, 0.25], ["Rh", "4c", 0, 0.4351, 0.25], ["Pd", "4c", 0, 0.7617, 0.25]], "relaxed_in": "r²SCAN", "starting_structure": "a calculated one from the Alexandria database"}, "values": {"unscreened_plasma_energy_of_free_electrons_eV": 3.4, "least_unscreened_plasma_energy_over_polarisations_eV": 1.62, "polarisation_of_plasmon_and_onset": "along a", "lowest_plasmon_eV": 11.8, "interband_onset_eV": null, "reflectance_percent": {"450 nm": 55, "550 nm": 53, "633 nm": 54, "650 nm": 54}, "permittivity_at_633_nm": {"ε1": 16, "ε2": 26}, "interband_ε2": {"0.5 eV": 31, "0.75 eV": 32, "1 eV": 22, "1.25 eV": 21, "1.5 eV": 22, "2 eV": 26, "3 eV": 25, "5 eV": 14}, "colour_CIELAB": {"L*": 78, "a*": 1, "b*": -1, "C*": 1}, "sunlight_absorbed_by_an_opaque_piece_percent": 46, "daylight_through_a_10_nm_film_percent": 16, "width_of_hyperbolic_range_eV": 0.0, "absorption_of_a_small_sphere_in_water_um2_per_um3": {"400 to 700 nm": 7.8, "700 to 1350 nm": 3.5}, "mean_interband_ε2_from_800_to_2500_nm": 25}, "ground_state": {"method": "r²SCAN", "program": "dft", "energy_above_hull_meV_per_atom": 9, "magnetic_order": "none"}, "notes_on_the_results": {"notes": ["The free electrons' plasma energy is 3.40 eV (4.6 along a, 1.6 along b and 3.3 along c). The plasmon is given for light polarised along a, where the crystal conducts best. That polarisation's ε₁ first rises through zero at 1.22 eV, but with an ε₂ of 20 that is too damped to count as a plasmon. The lowest zero that is sharp, or has little loss, is the plasmon at 11.80 eV.", "Up to 8 eV, the mean ε₂ of the transitions between bands has local peaks of 34 at 0.6 eV and 27 at 2.7 eV. For light polarised along a, the ε₂ of the transitions between bands is already over 1 at 0.3 eV, the lowest energy that is looked at, so no onset is given. A clear window, in which it stays under 1 just above the plasmon, is looked for only where the plasmon lies under 5 eV.", "At 633 nm, depending on the polarisation, it reflects 52% along a, 54% along b and 55% along c, a contrast of 3 points.", "The absorption of a small sphere of it in water has no strong, clear peak between 0.5 and 5 eV, but rises to 37 μm² per μm³ by 5 eV. The sphere's plasmon needs ε₁ near −3.5 and a small ε₂.", "From 3.24 eV to 4.18 eV, ε₁ is negative for one polarisation and positive for another, and that is the widest of several such stretches. But to count as hyperbolic it has to be larger in size than ε₂ in both, and no such range is 0.05 eV wide. Within that stretch it comes nearest at 4.00 eV, where ε is −3.1 + 20i along a, 3.4 + 19i along b and −4.4 + 25i along c."]}, "run_times": {"this_property": ["r²SCAN single point with independent-particle optics (6 atoms, 750 k-points, 109 bands, k·p interpolation between the k-points): 88 s on 4 vCPUs (AMD EPYC)."]}}